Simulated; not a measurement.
{"formula": "(H3O)4(SO4)2·9H2O", "space_group": "Cm", "property": "spin–orbit splittings at the band edges", "method": {"name": "r²SCAN with spin–orbit coupling", "program": "dft", "known_error": "In our tests on 11 semiconductors with no atom heavier than tellurium, r²SCAN's split-off energies were typically 5% under the measured ones (in Carrier and Wei, arXiv:cond-mat/0403409), while its gaps are usually too narrow, and its spin splittings have had only one test against measurement (Sakano et al., arXiv:1205.3005)."}, "notes": ["The bands, and so the gap, were made self-consistent with spin–orbit coupling, with no atom moved.", "Coordinates of k are in the reciprocal axes of the conventional cell.", "The remaining notes are on the crystal's structure and ground state.", "In a crystal of molecules, the gap in r²SCAN+rVV10 was typically 35 to 45% narrower than by G₀W₀ in our tests."], "caution": "The crystal's structure or ground state is in some doubt; see the notes after the results.", "values": {"r²SCAN_gap_without_the_coupling_eV": 6.02, "r²SCAN_gap_with_the_coupling_eV": 6.02, "valence_top_at": "near k = (0.01, 0.93, 0)", "conduction_bottom_at": "Γ", "valence_spin_splitting_meV": 0, "valence_spin_splitting_coefficient_α_eV_Å": "under 0.05", "conduction_spin_splitting_meV": 0, "conduction_spin_splitting_coefficient_α_eV_Å": "under 0.05"}, "structure": {"cell": {"a": 6.131, "b": 26.41, "c": 5.792, "beta": 111.07}, "sites": [["H", "2a", 0, 0, 0], ["H", "2a", 0.2346, 0, 0.7309], ["H", "4b", 0.032, 0.0963, 0.2644], ["H", "4b", 0.0008, 0.2319, 0.2449], ["H", "4b", 0.0258, 0.2028, 0.5261], ["H", "4b", 0.0732, 0.4226, 0.5827], ["H", "4b", 0.0732, 0.3951, 0.828], ["H", "4b", 0.0985, 0.0335, 0.4751], ["H", "4b", 0.2372, 0.1955, 0.4134], ["H", "4b", 0.2473, 0.4672, 0.8918], ["H", "4b", 0.2273, 0.3277, 0.5771], ["H", "4b", 0.3201, 0.4194, 0.3418], ["H", "4b", 0.3557, 0.0299, 0.1041], ["H", "4b", 0.3677, 0.2745, 0.8913], ["H", "4b", 0.4208, 0.2186, -0.008], ["H", "4b", 0.4622, 0.347, 0.7852], ["S", "4b", 0.393, 0.1287, 0.1653], ["O", "2a", 0.1923, 0, 0.5461], ["O", "2a", 0.2664, 0, 0.0165], ["O", "2a", 0.8309, 0, -0.0154], ["O", "4b", -0.0155, 0.3483, -0.0134], ["O", "4b", -0.0088, 0.0818, 0.4002], ["O", "4b", 0.0147, 0.4207, 0.2552], ["O", "4b", 0.141, 0.4228, 0.7629], ["O", "4b", 0.1161, 0.2193, 0.4292], ["O", "4b", 0.1397, 0.1191, 0.0512], ["O", "4b", 0.3599, 0.2512, 0.022], ["O", "4b", 0.3869, 0.3178, 0.6826], ["O", "4b", 0.4416, 0.1623, 0.3843]], "relaxed_in": "r²SCAN+rVV10", "starting_structure": "a measured one from the Crystallography Open Database"}, "ground_state": {"method": "r²SCAN+rVV10", "program": "dft", "energy_above_hull_meV_per_atom": 0, "magnetic_order": "none"}, "notes_on_the_results": {"notes": ["Without the coupling, neither edge is a threefold level that lies clear of the other bands, so no split-off energy is given.", "Spins at the valence edge: the band's two branches lie within 1 meV of each other. Near the zone-boundary point k = (0, 1, 0) they have no splitting that is linear in k, or one with a coefficient under 0.05 eV Å.", "Spins at the conduction edge: the band's two branches lie within 1 meV of each other. Near Γ they have no splitting that is linear in k, or one with a coefficient under 0.05 eV Å.", "The remaining notes are on the crystal's structure and ground state.", "Its volume ends 6% smaller than in the measured structure from which it began. The calculation leaves out thermal and zero-point expansion.", "Learned potentials relaxed some other structures of this formula and put them higher, and DFT didn't calculate them, so one may still be lower."]}, "run_times": {"this_property": ["r²SCAN single point, 2 runs (53 atoms): 11 s (32 k-points) and 16 s (96 k-points) on 16 vCPUs.", "r²SCAN single point with band energies, 2 runs (53 atoms, 32 k-points): 12 s (bands at 10 k-points) and 42 s (bands at 48 k-points) on 16 vCPUs (Intel Xeon).", "r²SCAN+SOC single point with band energies (53 atoms, 32 k-points, with a search for the band edges over many further k-points): 1.9 min on 16 vCPUs (Intel Xeon).", "Together these used 51 vCPU-minutes."]}}